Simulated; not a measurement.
{"series": "Si on Al's site in different crystals", "what_changes": "the host, in order of its band gap", "about": "These values are gathered from the members' own records, and the series may have further members that aren't given here. A pair of members is compared in the methods that have both. The methods disagree on it if two put it in opposite orders, each by more than any stated margin, and it's otherwise too close to tell if one is within that margin. Signs are counted likewise. A percentage is null where the mean size is within the margin. Agreement between methods doesn't show that they're right.", "quantities": [{"quantity": "the donor level, at which it stops being positive, in eV below the conduction-band bottom", "methods_and_checks": ["Each member is one guest atom in a supercell at one k-point, corrected for the cell's size, and usually by a larger cell in r²SCAN, which in narrow gaps has four. With VASP its structures were searched for in PBEsol and relaxed in r²SCAN, with rVV10 where that is named. The hybrids HSE06 and DD-RSH-CAM, in our DFT code, start mainly from those and from each other's, and r²SCAN's levels are set against HSE06's band edges, so the three aren't independent. Spin–orbit coupling is left out. Where an element has several sites, members may be on different ones. A value that isn't settled is left out, and the members' own records have further doubts. On 104 measured levels r²SCAN was 14% of the gap off on average, which passed our mark. It missed on 3d metals on a site and in Ge. On 105 measured levels HSE06 was 13% of the gap off on average, which passed our mark. It missed on 3d metals on a site, on interstitials and in Ge. On 98 measured levels DD-RSH-CAM was 16% of the gap off on average, which passed our mark. It missed on 3d metals on a site, on interstitials, in Ge, on single acceptors, on interstitial hydrogen and on 3d metals. The tests of the method as it's run here weren't blind: the calculation, and our rules for which values count, were refined after results on those cases had been seen, though nothing was fitted to them. In earlier blind tests against measurement, all three passed our mark on hydrogen and missed it on single donors, and r²SCAN passed it on 3d metals and missed it on single acceptors. A level in the gap is never negative, so the tally of signs says nothing here."], "members": [{"member": "In3AlAs4 (P-43m)", "note": "A hydrogen-like model gives it in each method.", "r²SCAN+rVV10": 0.0, "HSE06": 0.0, "DD-RSH-CAM": 0.0}, {"member": "GaAlSb2 (P-4m2)", "note": "A hydrogen-like model gives it in each method.", "r²SCAN+rVV10": 0.01, "HSE06": 0.01, "DD-RSH-CAM": 0.01}, {"member": "Al2SbAs (P-4m2)", "note": "A hydrogen-like model gives it in each method.", "r²SCAN+rVV10": 0.02, "HSE06": 0.02, "DD-RSH-CAM": 0.02}, {"member": "Ga7AlAs8 (F-43m)", "note": "A hydrogen-like model gives it in r²SCAN and HSE06. A spread carrier makes it less sure in DD-RSH-CAM.", "r²SCAN": 0.01, "HSE06": 0.0, "DD-RSH-CAM": 0.01}, {"member": "Al4Sb3As (P-43m)", "note": "A hydrogen-like model gives it in each method.", "r²SCAN+rVV10": 0.02, "HSE06": 0.02, "DD-RSH-CAM": 0.02}, {"member": "Ga3AlAs4 (P-43m)", "note": "A hydrogen-like model gives it in each method.", "r²SCAN": 0.01, "HSE06": 0.0, "DD-RSH-CAM": 0.0}, {"member": "Al8SbAs7 (F-43m)", "note": "A hydrogen-like model gives it in each method.", "r²SCAN": 0.03, "HSE06": 0.03, "DD-RSH-CAM": 0.03}, {"member": "AlSb (F-43m)", "note": "It isn't settled in r²SCAN+rVV10.", "HSE06": 0.33, "DD-RSH-CAM": 0.37}, {"member": "GaAlAs2 (P-4m2)", "note": "A hydrogen-like model gives it in each method.", "r²SCAN": 0.02, "HSE06": 0.02, "DD-RSH-CAM": 0.02}, {"member": "AlAs (F-43m)", "note": "A hydrogen-like model gives it in HSE06 and DD-RSH-CAM. It isn't settled in r²SCAN.", "HSE06": 0.04, "DD-RSH-CAM": 0.04}, {"member": "InAl3As4 (P-43m)", "note": "It is (+1/−1) in r²SCAN and HSE06. A spread carrier makes it less sure in DD-RSH-CAM.", "r²SCAN": 0.13, "HSE06": 0.13, "DD-RSH-CAM": 0.2}, {"member": "Ga3AlP4 (P-43m)", "note": "A hydrogen-like model gives it in each method.", "r²SCAN": 0.04, "HSE06": 0.04, "DD-RSH-CAM": 0.04}, {"member": "InAlP2 (P-4m2)", "note": "A hydrogen-like model gives it in HSE06. It isn't settled in r²SCAN.", "HSE06": 0.05, "DD-RSH-CAM": 0.05}, {"member": "AlP (F-43m)", "note": "A hydrogen-like model gives it in HSE06 and DD-RSH-CAM. It isn't settled in r²SCAN. It has no larger supercell.", "HSE06": 0.05, "DD-RSH-CAM": 0.05}, {"member": "GaAl3P4 (P-43m)", "note": "A hydrogen-like model gives it in each method.", "r²SCAN": 0.15, "HSE06": 0.15, "DD-RSH-CAM": 0.15}, {"member": "InAl3P4 (P-43m)", "note": "A hydrogen-like model gives it in r²SCAN and HSE06. It isn't settled in DD-RSH-CAM.", "r²SCAN": 0.08, "HSE06": 0.08}, {"member": "YAl3N4 (Cm)", "note": "It is (+1/−1) in each method.", "r²SCAN": 0.09, "HSE06": 0.12, "DD-RSH-CAM": 0.15}, {"member": "InAl7N8 (Cm)", "note": "A hydrogen-like model gives it in each method.", "r²SCAN": 0.05, "HSE06": 0.05, "DD-RSH-CAM": 0.05}, {"member": "LaAlO3 (R-3c)", "note": "A hydrogen-like model gives it in each method.", "r²SCAN": 0.01, "HSE06": 0.01, "DD-RSH-CAM": 0.01}, {"member": "GaAl7N8 (Cm)", "note": "A hydrogen-like model gives it in HSE06 and DD-RSH-CAM. It isn't settled in r²SCAN.", "HSE06": 0.06, "DD-RSH-CAM": 0.06}, {"member": "ScAl7N8 (Cm)", "note": "It isn't settled in r²SCAN.", "HSE06": 0.19, "DD-RSH-CAM": 0.26}, {"member": "AlN (P6_3mc)", "note": "It is (+1/−1) in DD-RSH-CAM. A hydrogen-like model gives it in r²SCAN and HSE06.", "r²SCAN": 0.06, "HSE06": 0.06, "DD-RSH-CAM": 0.17}, {"member": "Y3Al5O12 (Ia-3d)", "note": "It isn't settled in r²SCAN.", "HSE06": 0.27, "DD-RSH-CAM": 0.8}, {"member": "MgAl2O4 (Fd-3m)", "note": "It is (+1/−1) in DD-RSH-CAM. It isn't settled in r²SCAN and HSE06.", "DD-RSH-CAM": 0.83}, {"member": "Al2O3 (R-3c)", "note": "It is (+1/−1) in HSE06 and DD-RSH-CAM. It isn't settled in r²SCAN. It was also given starting structures that our other runs suggested, which other members may have lacked.", "HSE06": 1.09, "DD-RSH-CAM": 1.68}, {"member": "AlF3 (R-3c)", "note": "It is (+1/−1) in each method.", "r²SCAN": 1.72, "HSE06": 1.79, "DD-RSH-CAM": 2.94}], "agreement": {"margin": 0.05, "all methods": {"on_each_member's_sign": {"agree": 11, "disagree": 0, "too_close_to_tell": 14}, "on_each_pair's_order": {"agree": 155, "disagree": 1, "too_close_to_tell": 132}}, "DD-RSH-CAM against HSE06": {"on_each_member's_sign": {"agree": 10, "disagree": 0, "too_close_to_tell": 14}, "on_each_pair's_order": {"agree": 153, "disagree": 1, "too_close_to_tell": 122}, "mean_difference": 0.108, "mean_absolute_difference_as_percent_of_the_mean_size": 57.4, "mean_absolute_difference_in_changes_between_members_as_percent_of_their_mean_size": 65.6}, "r²SCAN against HSE06": {"on_each_member's_sign": {"agree": 6, "disagree": 0, "too_close_to_tell": 7}, "on_each_pair's_order": {"agree": 38, "disagree": 0, "too_close_to_tell": 40}, "mean_difference": -0.00615, "mean_absolute_difference_as_percent_of_the_mean_size": 4.8, "mean_absolute_difference_in_changes_between_members_as_percent_of_their_mean_size": 5.5}, "r²SCAN+rVV10 against HSE06": {"on_each_member's_sign": {"agree": 0, "disagree": 0, "too_close_to_tell": 4}, "on_each_pair's_order": {"agree": 0, "disagree": 0, "too_close_to_tell": 6}, "mean_difference": 0.0, "mean_absolute_difference_as_percent_of_the_mean_size": null, "mean_absolute_difference_in_changes_between_members_as_percent_of_their_mean_size": null}}}, {"quantity": "the acceptor level, at which it turns negative, in eV above the valence-band top", "methods_and_checks": ["Each member is one guest atom in a supercell at one k-point, corrected for the cell's size, and usually by a larger cell in r²SCAN, which in narrow gaps has four. With VASP its structures were searched for in PBEsol and relaxed in r²SCAN, with rVV10 where that is named. The hybrids HSE06 and DD-RSH-CAM, in our DFT code, start mainly from those and from each other's, and r²SCAN's levels are set against HSE06's band edges, so the three aren't independent. Spin–orbit coupling is left out. Where an element has several sites, members may be on different ones. A value that isn't settled is left out, and the members' own records have further doubts. On 104 measured levels r²SCAN was 14% of the gap off on average, which passed our mark. It missed on 3d metals on a site and in Ge. On 105 measured levels HSE06 was 13% of the gap off on average, which passed our mark. It missed on 3d metals on a site, on interstitials and in Ge. On 98 measured levels DD-RSH-CAM was 16% of the gap off on average, which passed our mark. It missed on 3d metals on a site, on interstitials, in Ge, on single acceptors, on interstitial hydrogen and on 3d metals. The tests of the method as it's run here weren't blind: the calculation, and our rules for which values count, were refined after results on those cases had been seen, though nothing was fitted to them. In earlier blind tests against measurement, all three passed our mark on hydrogen and missed it on single donors, and r²SCAN passed it on 3d metals and missed it on single acceptors. A level in the gap is never negative, so the tally of signs says nothing here."], "members": [{"member": "In3AlAs4 (P-43m)", "note": "None was found in each method."}, {"member": "GaAlSb2 (P-4m2)", "note": "None was found in each method."}, {"member": "Al2SbAs (P-4m2)", "note": "None was found in each method."}, {"member": "Ga7AlAs8 (F-43m)", "note": "None was found in each method."}, {"member": "Al4Sb3As (P-43m)", "note": "None was found in each method."}, {"member": "Ga3AlAs4 (P-43m)", "note": "None was found in each method."}, {"member": "Al8SbAs7 (F-43m)", "note": "None was found in each method."}, {"member": "AlSb (F-43m)", "note": "It isn't settled in r²SCAN+rVV10.", "HSE06": 1.54, "DD-RSH-CAM": 1.55}, {"member": "GaAlAs2 (P-4m2)", "note": "None was found in each method."}, {"member": "AlAs (F-43m)", "note": "None is counted, though there may be one, in each method."}, {"member": "InAl3As4 (P-43m)", "note": "It is (+1/−1) in r²SCAN and HSE06. A spread carrier makes it less sure in DD-RSH-CAM.", "r²SCAN": 2.02, "HSE06": 2.02, "DD-RSH-CAM": 2.1}, {"member": "Ga3AlP4 (P-43m)", "note": "None was found in each method."}, {"member": "InAlP2 (P-4m2)", "note": "None is counted, though there may be one, in each method."}, {"member": "AlP (F-43m)", "note": "None is counted, though there may be one, in each method. It has no larger supercell."}, {"member": "GaAl3P4 (P-43m)", "note": "None was found in each method."}, {"member": "InAl3P4 (P-43m)", "note": "None was found in r²SCAN and HSE06. It isn't settled in DD-RSH-CAM."}, {"member": "YAl3N4 (Cm)", "note": "It is (+1/−1) in each method.", "r²SCAN": 3.62, "HSE06": 3.61, "DD-RSH-CAM": 4.11}, {"member": "InAl7N8 (Cm)", "note": "None was found in each method."}, {"member": "LaAlO3 (R-3c)", "note": "None is counted, though there may be one, in each method."}, {"member": "GaAl7N8 (Cm)", "note": "None is counted, though there may be one, in each method."}, {"member": "ScAl7N8 (Cm)", "note": "None is counted, though there may be one, in r²SCAN.", "HSE06": 5.23, "DD-RSH-CAM": 5.83}, {"member": "AlN (P6_3mc)", "note": "It is (+1/−1) in DD-RSH-CAM. None was found in r²SCAN and HSE06.", "DD-RSH-CAM": 6.22}, {"member": "Y3Al5O12 (Ia-3d)", "note": "None is counted, though there may be one, in each method."}, {"member": "MgAl2O4 (Fd-3m)", "note": "It is (+1/−1) in DD-RSH-CAM. None is counted, though there may be one, in r²SCAN. It isn't settled in HSE06.", "DD-RSH-CAM": 8.4}, {"member": "Al2O3 (R-3c)", "note": "It is (+1/−1) in HSE06 and DD-RSH-CAM. It isn't settled in r²SCAN. It was also given starting structures that our other runs suggested, which other members may have lacked.", "HSE06": 7.03, "DD-RSH-CAM": 8.31}, {"member": "AlF3 (R-3c)", "note": "It is (+1/−1) in each method.", "r²SCAN": 8.8, "HSE06": 8.75, "DD-RSH-CAM": 12.59}], "agreement": {"margin": 0.05, "all methods": {"on_each_member's_sign": {"agree": 6, "disagree": 0}, "on_each_pair's_order": {"agree": 15, "disagree": 0}}, "HSE06 against DD-RSH-CAM": {"on_each_member's_sign": {"agree": 6, "disagree": 0}, "on_each_pair's_order": {"agree": 15, "disagree": 0}, "mean_difference": -1.05, "mean_absolute_difference_as_percent_of_the_mean_size": 18.3, "mean_absolute_difference_in_changes_between_members_as_percent_of_their_mean_size": 30.2}, "r²SCAN against DD-RSH-CAM": {"on_each_member's_sign": {"agree": 3, "disagree": 0}, "on_each_pair's_order": {"agree": 3, "disagree": 0}, "mean_difference": -1.45, "mean_absolute_difference_as_percent_of_the_mean_size": 23.2, "mean_absolute_difference_in_changes_between_members_as_percent_of_their_mean_size": 35.4}}}, {"quantity": "formation energy from the elements at 0 K, with the Fermi level in mid-gap, in eV", "methods_and_checks": ["The guest comes from its element at 0 K, and any atom that it replaces returns to its own, so no compound limits their chemical potentials. The Fermi level is in the middle of HSE06's gap, and each method has its own lowest charge there. The elements have r²SCAN's structures and magnetic orders in each method, but for weak moments and moves worth under 0.05 eV, and any change that r²SCAN found in a larger supercell is added in each. Unless it's noted otherwise, the r²SCAN and rev-vdW-DF2 values are VASP's, shifted by our DFT code's difference from it on single points in r²SCAN. The HSE06 value comes from the same code and supercells as its levels, with no dispersion forces. The rev-vdW-DF2 value comes from single points in VASP on r²SCAN's structures and spins, at each charge within 0.5 eV of the lowest in r²SCAN. HSE06's and rev-vdW-DF2's formation energies haven't been checked against measurements."], "members": [{"member": "In3AlAs4 (P-43m)", "r²SCAN+rVV10": 1.12, "HSE06": 1.1, "rev-vdW-DF2": 0.98}, {"member": "GaAlSb2 (P-4m2)", "r²SCAN+rVV10": 1.1, "HSE06": 1.18, "rev-vdW-DF2": 1.02}, {"member": "Al2SbAs (P-4m2)", "r²SCAN+rVV10": 1.17, "HSE06": 1.23, "rev-vdW-DF2": 1.07}, {"member": "Ga7AlAs8 (F-43m)", "r²SCAN": 1.33, "HSE06": 1.26, "rev-vdW-DF2": 1.18}, {"member": "Al4Sb3As (P-43m)", "r²SCAN+rVV10": 1.19, "HSE06": 1.27, "rev-vdW-DF2": 1.1}, {"member": "Ga3AlAs4 (P-43m)", "r²SCAN": 1.33, "HSE06": 1.28, "rev-vdW-DF2": 1.19}, {"member": "Al8SbAs7 (F-43m)", "r²SCAN": 1.08, "HSE06": 1.1, "rev-vdW-DF2": 0.97}, {"member": "AlSb (F-43m)", "HSE06": 1.44}, {"member": "GaAlAs2 (P-4m2)", "r²SCAN": 1.34, "HSE06": 1.29, "rev-vdW-DF2": 1.2}, {"member": "AlAs (F-43m)", "r²SCAN": 1.32, "HSE06": 1.3, "rev-vdW-DF2": 1.19}, {"member": "InAl3As4 (P-43m)", "r²SCAN": 1.49, "HSE06": 1.47, "rev-vdW-DF2": 1.35}, {"member": "Ga3AlP4 (P-43m)", "r²SCAN": 1.25, "HSE06": 1.22, "rev-vdW-DF2": 1.18}, {"member": "InAlP2 (P-4m2)", "r²SCAN": 1.4, "HSE06": 1.4, "rev-vdW-DF2": 1.33}, {"member": "AlP (F-43m)", "note": "It has no larger supercell.", "r²SCAN": 1.02, "HSE06": 1.03, "rev-vdW-DF2": 0.96}, {"member": "GaAl3P4 (P-43m)", "r²SCAN": 1.06, "HSE06": 1.06, "rev-vdW-DF2": 1.0}, {"member": "InAl3P4 (P-43m)", "r²SCAN": 1.22, "HSE06": 1.23, "rev-vdW-DF2": 1.16}, {"member": "YAl3N4 (Cm)", "r²SCAN": 0.33, "HSE06": 0.24, "rev-vdW-DF2": 0.53}, {"member": "InAl7N8 (Cm)", "r²SCAN": 0.28, "HSE06": 0.26, "rev-vdW-DF2": 0.26}, {"member": "Al7BN8 (Cm)", "r²SCAN": 0.05, "HSE06": 0.02, "rev-vdW-DF2": 0.16}, {"member": "LaAlO3 (R-3c)", "r²SCAN": 0.85, "HSE06": 0.82, "rev-vdW-DF2": 0.82}, {"member": "GaAl7N8 (Cm)", "r²SCAN": 0.58, "HSE06": 0.55, "rev-vdW-DF2": 0.56}, {"member": "ScAl7N8 (Cm)", "r²SCAN": 0.45, "HSE06": 0.4, "rev-vdW-DF2": 0.46}, {"member": "AlN (P6_3mc)", "r²SCAN": 0.71, "HSE06": 0.68, "rev-vdW-DF2": 0.68}, {"member": "Y3Al5O12 (Ia-3d)", "r²SCAN": -0.04, "HSE06": -0.11, "rev-vdW-DF2": 0.01}, {"member": "MgAl2O4 (Fd-3m)", "r²SCAN": 1.26, "HSE06": 1.16, "rev-vdW-DF2": 1.14}, {"member": "Al2O3 (R-3c)", "note": "It was also given starting structures that our other runs suggested, which other members may have lacked.", "r²SCAN": 2.06, "HSE06": 2.02, "rev-vdW-DF2": 1.9}, {"member": "AlF3 (R-3c)", "note": "The shift of VASP's values is 0.21 eV downwards.", "r²SCAN": 2.48, "HSE06": 2.36, "rev-vdW-DF2": 2.4}], "agreement": {"margin": 0.1, "all methods": {"on_each_member's_sign": {"agree": 24, "disagree": 0, "too_close_to_tell": 2}, "on_each_pair's_order": {"agree": 253, "disagree": 0, "too_close_to_tell": 72}}, "rev-vdW-DF2 against HSE06": {"on_each_member's_sign": {"agree": 24, "disagree": 0, "too_close_to_tell": 2}, "on_each_pair's_order": {"agree": 258, "disagree": 0, "too_close_to_tell": 67}, "mean_difference": -0.0392, "mean_absolute_difference_as_percent_of_the_mean_size": 8.7, "mean_absolute_difference_in_changes_between_members_as_percent_of_their_mean_size": 18.6}, "r²SCAN against HSE06": {"on_each_member's_sign": {"agree": 20, "disagree": 0, "too_close_to_tell": 2}, "on_each_pair's_order": {"agree": 198, "disagree": 0, "too_close_to_tell": 33}, "mean_difference": 0.0368, "mean_absolute_difference_as_percent_of_the_mean_size": 4.0, "mean_absolute_difference_in_changes_between_members_as_percent_of_their_mean_size": 6.1}, "r²SCAN+rVV10 against HSE06": {"on_each_member's_sign": {"agree": 4, "disagree": 0}, "on_each_pair's_order": {"agree": 0, "disagree": 0, "too_close_to_tell": 6}, "mean_difference": -0.05, "mean_absolute_difference_as_percent_of_the_mean_size": 5.0, "mean_absolute_difference_in_changes_between_members_as_percent_of_their_mean_size": null}}}]}